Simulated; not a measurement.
{"formula": "V6O5F19", "space_group": "P1", "property": "orbital make-up of the electronic states", "method": {"name": "r²SCAN+U+rVV10 (U = 1 eV on V), with Löwdin's projections of the states", "program": "our DFT code", "known_error": "In our tests on eleven compounds of Cr to Ni, VASP's U, which acts on other orbitals than our DFT code's, gave the d states 1 to 9 points more of the valence edge, in one made the lowest empty state another band's, and moved the d states' centre up by up to 0.4 eV and the anion's p down by up to 0.6 in the five where those were compared, while another choice of orbitals often changes a share by 10 to 60% of itself."}, "notes": ["Our DFT code projects the states on free atoms' orbitals, made orthogonal by Löwdin's method, and our own script averages over energy, so counts and shares are approximate.", "A shell's centre is the mean energy of the middle 80% of its filled states, over all its element's atoms, and its marks are the means around their 10% and 90% points. Its count includes its share of the bonds, so a formally empty shell has one too.", "What a shell has below the lowest energy that is counted, as in the 2s bands of N, O and F, is left out, so its count can be short.", "Energies are from the valence-band top, and states are counted down to −12 eV. A shell may have gaps between its marks, so its centre is a mean and needn't be a level. Weight in a distant band can pull a mark far out, and the centre too.", "The U lowers the filled states of the shell that it acts on and raises the empty ones, so these figures depend on its size.", "The shares of the highest filled and the lowest empty state are means over any states that are degenerate with them. Those within 0.3 eV can differ, since a flatter band nearby can outweigh that state.", "The rest of the states lies in shells that aren't named, such as most elements' outer s, or in no orbital, as between the atoms. Most metals' empty p shells aren't projected on, so their neighbours' counts and shares take in part of that weight.", "The remaining notes are on the crystal's structure and ground state.", "In our tests on five chlorides and bromides, the gap in r²SCAN with a U was up to 1.5 eV too narrow. We have tested no fluoride, whose gap may be several eV too narrow.", "r²SCAN+U+rVV10 can choose the wrong magnetic order, or give one to a crystal that really has none.", "A U can give moments to a compound with one d electron that really has none, as it does the metal SrVO₃, and VO₂, whose ions really pair."], "caution": "The crystal's structure or ground state is in some doubt; see the notes after the results.", "values": {"filled_shells": {"V 3d": {"electrons_per_atom": 2.7, "centre_eV": -4.56, "lower_mark_eV": -5.9, "upper_mark_eV": -2.1}, "O 2p": {"electrons_per_atom": 4.5, "centre_eV": -3.24, "lower_mark_eV": -5.3, "upper_mark_eV": -1.8}, "F 2p": {"electrons_per_atom": 5.4, "centre_eV": -3.75, "lower_mark_eV": -5.6, "upper_mark_eV": -2.3}}, "shares_within_0.3_eV_of_the_valence_band_top_percent": {"V 3d": 74, "F 2p": 23, "O 2p": 2, "the rest": 2}, "shares_within_0.3_eV_of_the_conduction_band_bottom_percent": {"V 3d": 77, "F 2p": 19, "O 2p": 3, "the rest": 2}, "shares_of_the_highest_filled_state_percent": {"V 3d": 73, "F 2p": 24, "O 2p": 2, "the rest": 2}, "shares_of_the_lowest_empty_state_percent": {"V 3d": 78, "F 2p": 18, "O 2p": 3, "the rest": 1}}, "structure": {"cell": {"a": 5.007, "b": 5.42, "c": 13.782, "alpha": 81.55, "beta": 89.82, "gamma": 88.21}, "sites": [["V", "1a", 0, 0, 0], ["V", "1a", 0.0191, 0.6458, 0.6656], ["V", "1a", 0.4177, 0.7084, 0.3292], ["V", "1a", 0.4635, 0.4941, 0.001], ["V", "1a", 0.5025, 0.1129, 0.6732], ["V", "1a", 0.9305, 0.1926, 0.3438], ["O", "1a", 0.1703, 0.2457, 0.9712], ["O", "1a", 0.1835, 0.8944, 0.6381], ["O", "1a", 0.1774, 0.5584, 0.2975], ["O", "1a", 0.2846, 0.7458, 0.97], ["O", "1a", 0.7756, 0.9461, 0.3757], ["F", "1a", 0.0935, 0.5513, 0.7883], ["F", "1a", 0.0961, 0.239, 0.4503], ["F", "1a", 0.0969, 0.888, 0.1195], ["F", "1a", 0.2556, 0.0399, 0.3024], ["F", "1a", 0.2931, 0.4172, 0.6361], ["F", "1a", 0.3527, 0.0658, 0.7872], ["F", "1a", 0.356, 0.3914, 0.1193], ["F", "1a", 0.3556, 0.7256, 0.4523], ["F", "1a", 0.5857, 0.1072, 0.5517], ["F", "1a", 0.586, 0.4303, 0.889], ["F", "1a", 0.6045, 0.7788, 0.2228], ["F", "1a", 0.6889, 0.1206, 0.0397], ["F", "1a", 0.6999, 0.7953, 0.7069], ["F", "1a", 0.6601, 0.4334, 0.3716], ["F", "1a", 0.765, 0.6124, 0.0382], ["F", "1a", 0.7876, 0.2823, 0.7042], ["F", "1a", 0.8589, 0.6111, 0.5573], ["F", "1a", 0.8651, 0.9407, 0.89], ["F", "1a", 0.8501, 0.2766, 0.2209]], "relaxed_in": "r²SCAN+U+rVV10 (U = 1 eV on V)", "starting_structure": "a calculated one from the Materials Project"}, "ground_state": {"method": "r²SCAN+U+rVV10", "program": "our DFT code", "energy_above_hull_meV_per_atom": 25, "magnetic_order": "antiferromagnetic"}, "notes_on_the_results": {"notes": ["The remaining notes are on the crystal's structure and ground state.", "The crystal's relaxation moved far from the starting structure.", "Started from a learned potential's guess instead, DFT relaxes the crystal into another form, with space group P1 and 11.94 Å³ per atom, which is 7 meV per atom lower.", "Another structure of this formula, one from the Materials Project in space group P1 too but with its atoms arranged differently, lies 10 meV per atom below the crystal.", "The electrons with a U may settle in several states, and this is the lowest that a search found in this cell."]}, "run_times": {"this_property": ["Our DFT code, r²SCAN+U+rVV10 single point with density of states (60 atoms, 45 k-points, 264-point k-mesh for the density of states, spin-polarised): 28 min on 16 vCPUs (Intel Xeon)."]}}